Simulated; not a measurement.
{"formula": "MgHg2Cd2Se5", "space_group": "I-4m2", "property": "second-order optical susceptibility", "method": {"name": "r²SCAN perturbation theory to third order, for the electrons at low frequency with the ions held, on the structure from r²SCAN+rVV10", "program": "The DFT code, with our own scripts for the figures over directions", "known_error": "The error of these figures isn't known, since our tests against measurement counted no such run."}, "notes": ["The response has local fields but no excitons, and keeps r²SCAN's own gap, which is about 0.5 eV on its k-mesh, though a mesh can miss the band edges.", "The values leave out spin–orbit coupling.", "The remaining notes are on the crystal's structure and ground state.", "Without spin–orbit coupling, a narrow gap in r²SCAN+rVV10 of a compound of Sb, Te, Hg or Tl can be too wide as well as too narrow."], "caution": "Some of these results are doubtful; see the notes after them.", "structure": {"cell": {"a": 4.307, "c": 30.334}, "sites": [["Mg", "2a", 0, 0, 0], ["Hg", "4e", 0, 0, 0.1987], ["Cd", "4e", 0, 0, 0.403], ["Se", "2c", 0, 0.5, 0.25], ["Se", "4f", 0, 0.5, 0.0463], ["Se", "4f", 0, 0.5, 0.6473]], "relaxed_in": "r²SCAN+rVV10", "starting_structure": "a calculated one, made by putting other elements into a structure from the Materials Project or the Crystallography Open Database and relaxing it with the learned potential PET-OMat"}, "values": {"powder_d_pm_per_V": null, "largest_d_with_pump_and_harmonic_polarised_alike_pm_per_V": null}, "ground_state": {"method": "r²SCAN+rVV10", "program": "dft", "energy_above_hull_meV_per_atom": 19, "magnetic_order": "none"}, "notes_on_the_results": {"notes": ["This run failed a check, so its figures are only in these notes, as calculated, and aren't given as values. In r²SCAN+rVV10 the least direct gap is only 0.50 eV, under our limit of 0.7 eV, below which a response of third order depends strongly on the gap, and may not be converged.", "d = χ⁽²⁾/2 in pm/V, with x, y and z along a, b and c: d₃₁ = −82.5, and symmetry gives the rest.", "Kurtz and Perry's root mean square over orientations, as for a powder, is 69.7 pm/V. With the pump and its harmonic polarised alike, d reaches 95.2 pm/V, at θ = 55° from z and φ = 0° from x.", "The electrons' refractive index at low frequency is 2.858 for light polarised across c and 2.694 along it. Miller's ratio, the powder's d over the cube of the mean susceptibility of 6.86, is 0.215 pm/V. The run bounds its own numerical error at 0.03 pm/V in an entry of d."]}, "run_times": {"this_property": ["r²SCAN DFPT Raman tensors and χ⁽²⁾ with their ground state (10 atoms, 49 k-points, 200-point k-mesh for the density and further k-points of its own for the field's response): 13 min on 16 vCPUs (AMD EPYC)."]}}